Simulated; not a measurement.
{"formula": "MgTa2Rh3Sb3", "space_group": "Cc", "property": "band gap", "method": {"name": "HSE06, without phonons or spin–orbit coupling, but for the values that name the coupling", "program": "dft", "known_error": "In our tests on 13 compounds of Ru, Rh or Os without moments, to which it gave under 2.3 eV, HSE06's gap was always wider than the measured one, by 0.35 eV on average."}, "notes": ["The change that spin–orbit coupling makes to the gap is from HSE06 made self-consistent with it.", "Coordinates of k are in the reciprocal axes of the conventional cell."], "structure": {"cell": {"a": 7.571, "b": 13.094, "c": 7.573, "beta": 109.58}, "sites": [["Mg", "4a", 0, 0.0849, 0], ["Ta", "4a", 0.0025, 0.2511, 0.5051], ["Ta", "4a", 0.0049, 0.4169, 0.0051], ["Rh", "4a", 0.3646, 0.4068, 0.1146], ["Rh", "4a", 0.3725, 0.2406, 0.6366], ["Rh", "4a", 0.3957, 0.0835, 0.1365], ["Sb", "4a", 0.2441, 0.0784, 0.7566], ["Sb", "4a", 0.2508, 0.247, 0.2576], ["Sb", "4a", 0.2631, 0.419, 0.7482]], "relaxed_in": "r²SCAN", "starting_structure": "a calculated one from the Open Quantum Materials Database"}, "values": {"band_gap_eV": 1.54, "gap_type": "indirect", "valence_top_at": "Γ", "conduction_bottom_at": "zone-boundary point k = (0, 1, 0)", "least_direct_gap_eV": 1.65, "least_direct_gap_at": "zone-boundary point k = (0, 1, 0)", "band_gap_with_spin_orbit_eV": 1.46, "least_direct_gap_with_spin_orbit_eV": 1.57}, "ground_state": {"method": "r²SCAN", "program": "dft", "energy_above_hull_meV_per_atom": 0, "band_gap_eV": 1.13, "band_gap_with_spin_orbit_eV": 1.08, "magnetic_order": "none"}, "run_times": {"this_property": ["HSE06 single point with band energies, 2 runs (18 atoms): 38 s (18 k-points, bands at 2 k-points) and 71 s (36 k-points, bands at 4 k-points) on 16 vCPUs (AMD EPYC).", "HSE06+SOC single point with band energies (18 atoms, 18 k-points, bands at 2 k-points): 3.6 min on 32 vCPUs (AMD EPYC).", "Together these used 2.4 vCPU-hours."]}}